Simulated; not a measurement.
{"formula": "Mg8PdIn2", "space_group": "I4/mmm", "property": "electric field gradients and quadrupole couplings", "method": {"name": "r²SCAN", "program": "dft", "known_error": "In our tests on 74 crystals, 83 quadrupole couplings of various elements lay typically 10% from the measured ones, and within 25% four times in five, though small ones can be far off."}, "notes": ["Spin–orbit coupling is left out, which can move the gradients at and beside In. In our tests it moved some heavy elements' by next to nothing, and Bi's in Bi₂Se₃ by over half."], "caution": "Some of these results are doubtful; see the notes after them.", "values": {"sites": null}, "structure": {"cell": {"a": 4.571, "c": 22.645}, "sites": [["Mg", "4d", 0, 0.5, 0.25], ["Mg", "4e", 0, 0, 0.1532], ["Mg", "8g", 0, 0.5, 0.0639], ["Pd", "2a", 0, 0, 0], ["In", "4e", 0, 0, 0.34]], "relaxed_in": "r²SCAN", "starting_structure": "a calculated one from the Alexandria database"}, "ground_state": {"method": "r²SCAN", "program": "dft", "energy_above_hull_meV_per_atom": 4, "magnetic_order": "none"}, "notes_on_the_results": {"notes": ["The gradients are for atoms at rest. Vzz is the tensor's principal value of largest size, in 10²¹ V/m², and η its asymmetry. C_Q is the size of eQVzz/h, for ¹¹⁵In, which has spin 9/2 and Q = +772 mb (Stone, IAEA, INDC(NDS)-0833, 2021). A site's number counts its element's sites in the structure's order. None is given as a value, since a gradient at In didn't settle.", "The gradient at In didn't settle, since its Vzz of about −0.51 changes by 0.20 on a coarser mesh of k-points.", "Vzz at other sites: Mg1 +0.01, Mg2 −0.05, Mg3 −1.54 (with η = 0.87, so of unsure sign), Pd −0.01. Vzz at Pd is unsure, since it changes much with the k-points.", "At another element's site that isn't called unsure, a coarser mesh of k-points may change the gradient by up to a quarter, or by 0.04 × 10²¹ V/m² where it is small."]}, "run_times": {"this_property": ["r²SCAN single point with electric field gradients (11 atoms, 800 k-points): 8 s on 16 vCPUs (AMD EPYC).", "r²SCAN single point with electric field gradients (11 atoms, 512 k-points): 20 s on 4 vCPUs (AMD EPYC).", "Together these used 3.5 vCPU-minutes."]}}